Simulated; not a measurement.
{"formula": "NaTl4Np3O12", "space_group": "Im-3m", "property": "band gap", "method": {"name": "HSE06, without phonons or spin–orbit coupling", "program": "dft", "known_error": "In our tests HSE06 left no gap in two magnets that are measured to have one of about 1 eV or more."}, "notes": ["The calculation keeps the crystal's symmetry, so it could miss a gap that needs orbitals or charges to order, or atoms to pair.", "The remaining notes are on the crystal's structure and ground state.", "A partly filled 5f shell has several states in r²SCAN, and a calculation can end in one that is up to 0.1 eV per atom above the lowest, with another gap and another ranking of the magnetic orders.", "The ground state's moments on neptunium are the spins alone, without the orbital moments that spin–orbit coupling brings. The real moments on neptunium, and their order, may be quite different, or they may vanish.", "r²SCAN can give a metal moments that are too large, or that the real one lacks, and can choose the wrong order."], "caution": "Some of these results are doubtful; see the notes after them.", "structure": {"cell": {"a": 8.638}, "sites": [["Na", "2a", 0, 0, 0], ["Tl", "8c", 0.25, 0.25, 0.25], ["Np", "6b", 0, 0.5, 0.5], ["O", "12d", 0.25, 0, 0.5], ["O", "12e", 0.2841, 0, 0]], "relaxed_in": "r²SCAN", "starting_structure": "a calculated one from the Alexandria database"}, "values": {"band_gap_eV": 0.0, "sizes_of_the_largest_moments_within_atomic_spheres_μB": {"Np": 0.89}}, "ground_state": {"method": "r²SCAN", "program": "dft", "energy_above_hull_meV_per_atom": 16, "band_gap_eV": 0.0, "band_gap_with_spin_orbit_eV": 0.0, "magnetic_order": "antiferromagnetic", "kind_of_order_is_decided_in_this_method": false}, "notes_on_the_results": {"notes": ["HSE06's run for the gap ends with other moments than the ground state's: the net moment per formula unit goes from 0.00 to 1.00 μB.", "The remaining notes are on the crystal's structure and ground state.", "The magnetic order is undecided, since the lowest states are too close to rank with confidence.", "The ground state's Fermi level lies less than 0.1 eV above a gap of about 0.4 eV, with 4 electrons between them for every 40 atoms, and less than 0.1 eV below a gap of about 1.2 eV, with 2 holes between them for every 40 atoms. r²SCAN puts the filled 5f levels of neptunium too high and the empty ones too low, which can close a gap. Such salts are usually insulators, so the real crystal may well have a gap."]}, "run_times": {"this_property": ["HSE06 single point with band energies, 2 runs (40 atoms, 3×3×3 k-mesh, bands at 3 k-points, spin-polarised): 7.2 to 7.8 min each on 32 vCPUs (AMD EPYC).", "PBEsol+U single point, 3 runs (40 atoms, 4 k-points, spin-polarised): 18 to 33 s each on 4 vCPUs (Intel Xeon), summing to 72 s.", "PBEsol+U search for the lowest filling of the orbitals (40 atoms, 4 k-points, spin-polarised, light settings): 29 s on 4 vCPUs (Intel Xeon).", "Together these used 8.1 vCPU-hours."]}}